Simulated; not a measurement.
{"formula": "SrCuMnS3", "space_group": "P2_1/m", "property": "orbital make-up of the electronic states", "method": {"name": "r²SCAN, with Löwdin's projections of the states", "program": "our DFT code", "known_error": "In our tests on 61 crystals, our DFT code and VASP agreed within 0.05 eV on a centre and 1 point on a share nine times in ten, but another choice of orbitals often changes a share by 10 to 60% of itself, and typically moves a centre by 0.1 eV, or by 0.3 for an early metal's d and 0.7 for a metal's p."}, "notes": ["Our DFT code projects the states on free atoms' orbitals, made orthogonal by Löwdin's method, and our own script averages over energy, so counts and shares are approximate.", "A shell's centre is the mean energy of the middle 80% of its filled states, over all its element's atoms, and its marks are the means around their 10% and 90% points. Its count includes its share of the bonds, so a formally empty shell has one too.", "Energies are from the Fermi level, and states are counted down to −12 eV, or −17 for S 3p. A shell may have gaps between its marks, so its centre is a mean and needn't be a level. Weight in a distant band can pull a mark far out, and the centre too.", "Densities of states are of both spins, and are converged to about 5%, except beside narrow peaks and in dips. Those at the Fermi level are averaged over about 0.1 eV, so beside a steep edge they take in its tail.", "The rest of the states lies in shells that aren't named, such as most elements' outer s, or in no orbital, as between the atoms. Most metals' empty p shells aren't projected on, so their neighbours' counts and shares take in part of that weight.", "The empty d shell of Sr is projected on for the shares, and not for the counts.", "The d shell of Sr is wide enough to take in part of the neighbours' states, so its weight at the Fermi level can be too high.", "The remaining notes are on the crystal's structure and ground state.", "Without a U, r²SCAN can turn an insulating sulfide or selenide with moments into a metal, as r²SCAN did GaV₄S₈ in our tests, though most such metals had no gap in HSE06 either.", "r²SCAN can give a metal moments that are too large, or that the real one lacks, and can choose the wrong order."], "caution": "The crystal's structure or ground state is in some doubt; see the notes after the results.", "structure": {"cell": {"a": 3.826, "b": 9.414, "c": 6.635, "beta": 105.19}, "sites": [["Sr", "2e", 0.2686, 0.25, 0.5027], ["Cu", "2e", 0.543, 0.25, 0.065], ["Mn", "2a", 0, 0, 0], ["S", "2e", 0.9489, 0.25, 0.8685], ["S", "4f", 0.342, 0.5497, 0.7364]], "relaxed_in": "r²SCAN", "starting_structure": "a calculated one from the Alexandria database"}, "values": {"filled_shells": {"Cu 3d": {"electrons_per_atom": 9.6, "centre_eV": -2.38, "lower_mark_eV": -4.1, "upper_mark_eV": -0.8}, "Mn 3d": {"electrons_per_atom": 5.3, "centre_eV": -3.34, "lower_mark_eV": -4.7, "upper_mark_eV": -1.5}, "S 3p": {"electrons_per_atom": 5.1, "centre_eV": -3.19, "lower_mark_eV": -5.3, "upper_mark_eV": -0.7}}, "states_at_the_fermi_level_per_eV_per_atom": 0.4, "mean_states_per_eV_per_atom_in_ranges_from_the_fermi_level": {"−1.5 to 0 eV": 0.71, "−0.3 to 0 eV": 0.44, "0 to 0.3 eV": 0.31, "0 to 1.5 eV": 0.11}, "shares_at_the_fermi_level_percent": {"S 3p": 58, "Cu 3d": 21, "Mn 3d": 14, "Sr 4d": 3, "the rest": 4}, "states_at_the_fermi_level_per_eV_per_atom_of_its_element": {"Sr 4d": 0.07, "Cu 3d": 0.5, "Mn 3d": 0.33, "S 3p": 0.47}}, "ground_state": {"method": "r²SCAN", "program": "our DFT code", "energy_above_hull_meV_per_atom": 59, "magnetic_order": "ferromagnetic", "kind_of_order_is_decided_in_this_method": false}, "notes_on_the_results": {"notes": ["Within 1.5 eV of the Fermi level the density of states, per eV and atom and averaged over about 0.1 eV, is highest (1.09) at −0.70 eV. It stays above half of that from −2.18 to −0.38 eV, which reaches beyond those 1.5 eV. Unaveraged, it is under 0.002, as in a gap or a very light band, from about +0.73 to +1.28 eV.", "The remaining notes are on the crystal's structure and ground state.", "The magnetic order is undecided, since the lowest states are too close to rank with confidence."]}, "run_times": {"this_property": ["Our DFT code, r²SCAN single point with density of states, 2 runs (12 atoms, 240 k-points, 1,260-point k-mesh for the density of states, spin-polarised): 91 s to 2.2 min each on 16 vCPUs (AMD EPYC).", "Of these, the runs added for the analysis of the shells (methods run: r²SCAN) used 24 vCPU-minutes.", "Of these, the runs added for the analysis of the Fermi level (methods run: r²SCAN) used 35 vCPU-minutes.", "A calculation may also rest on runs that weren't added for it."]}}